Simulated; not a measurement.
{"formula": "Ca5Sn2As6", "space_group": "Pbam", "property": "barrier to an ion's migration", "of": {"ion": "Ca", "charge": 2, "mechanism": "vacancy", "path": "the easiest"}, "method": {"name": "HSE06 in a supercell, on paths from nudged elastic bands in the learned potential PET-MAD", "program": "The DFT code, with UPET 0.3.1 and ASE 3.30 for the paths", "known_error": "In our tests on 21 barriers of charged defects in insulators, nearly all of them vacancies, HSE06 missed the measured one by 0.16 eV on average and was too low in 17, where r²SCAN missed by 0.13 eV."}, "notes": ["The barrier is the least energy, above the lowest form of one isolated vacancy, at which the hops that were found join into an endless path. The energy to make the vacancy, its binding to other defects, and zero-point motion are left out.", "The potential's own figures and the size corrections come from structures that the learned potential PET-MAD relaxed and DFT didn't. The potential was trained on r²SCAN, and has no notion of charge.", "Each energy has its own size correction, for the strain between the defect and its periodic copies, which the potential finds in a cell of 312 atoms. By a sum over point charges, the charge's interaction with its copies makes the barrier too high by about 0.7 eV divided by the static permittivity, which wasn't calculated.", "HSE06 samples the supercell's whole zone with a mesh of 2 k-points.", "An element's sites are numbered in the order in which the structure lists them.", "The search follows a limited number of forms and hops, and can miss a lower path.", "Fixed settings of the search for hops, unless a run says otherwise: BFGS relaxes the defect's forms to 0.015 eV/Å or for 150 steps, whichever comes first. Each hop is first relaxed halfway along, in up to 5 of the roomiest ways past the atoms in between. Only hops that may bear on a barrier, and a few more, get a band, by one of those ways. Another way gets one only if its middle lies below that band's top, so a lower way can be missed. A band starts with 5 to 9 images between its ends, and has springs of 1 eV/Å² and the improved tangent. FIRE moves it to 0.3 eV/Å or for 25 steps, and then, with its top image climbing and looser limits for the others, to 0.04 eV/Å or for 80 steps. A band that passes a resting place is split there. A top image that hasn't settled is then moved on its own, by BFGS. A hop is given up if its ends relax to other places, if over 0.12 eV/Å is left on its top image, or if an atom jumps over 2.2 Å between images. In a larger cell BFGS relaxes each form and saddle to 0.01 eV/Å or for 110 steps, with a saddle kept from moving along its unstable mode, or along its band if none is found. It counts as lost there if its fastest atom's distance to one of its 4 nearest neighbours changes by over 0.3 Å. Any band still running 120 minutes into the search is stopped, and so is any relaxation at 180 minutes.", "Fixed settings of the denser bands in PET-MAD: up to 12 hops that still have no saddle, and may decide the easiest path or the barrier that was asked for, get such bands from two starts, and keep the lower. Those have 7 to 35 images between their ends, whatever number the run has set, and springs of 5 eV/Å². FIRE moves them whole for up to 250 steps, and only then do their top images climb, by BFGS. They are given up 220 minutes into the search, and in this potential the search's other two limits on time are 180 minutes longer than usual.", "Fixed settings of DFT's correction of a hop: it takes up to 10 quasi-Newton steps, which start from the potential's force constants and move no atom over 0.2 Å. They end once the next is predicted to change the energy by under 0.02 eV, or 0.06 after the last that is allowed, and that change is added. A saddle whose first forces reach 0.15 eV/Å (rms) is also tested by a step off it, if any step is left. HSE06 takes its own such steps after the semilocal functional's, from that one's geometry and force constants wherever it has settled the cell.", "The values leave out spin–orbit coupling."], "caution": "The crystal's structure or ground state is in some doubt; see the notes after the results.", "structure": {"cell": {"a": 11.806, "b": 13.577, "c": 4.124}, "sites": [["Ca", "2a", 0, 0, 0], ["Ca", "4g", 0.1234, 0.2396, 0], ["Ca", "4g", 0.128, 0.5656, 0], ["Sn", "4h", 0.2141, 0.8927, 0.5], ["As", "4g", 0.1259, 0.7982, 0], ["As", "4h", 0.0674, 0.3877, 0.5], ["As", "4h", 0.1693, 0.0808, 0.5]], "relaxed_in": "r²SCAN+rVV10", "starting_structure": "a calculated one from the Materials Project"}, "values": {"barrier_eV": 0.46, "path_crosses_the_crystal": "along c", "hops_calculated_in_DFT": [{"between": "Ca3 and Ca3", "length_Å": 4.12, "direction": "along c", "saddle_above_the_lowest_form_eV": 0.46}], "energy_above_the_lowest_form_eV": {"Ca3": 0.0, "Ca1": 0.07}, "neighbours_of_the_moving_ion": {"at_the_limiting_saddle": "3 As at 2.69 to 3.04 Å, 2 more As at 3.22 to 3.27 Å and 1 Sn at 3.43 Å", "nearest_other_atom_there": "Ca at 3.91 Å", "nearest_As_there_had_they_not_moved": "2.35 to 3.10 Å", "nearest_As_when_it_is_on_its_lattice_site": "7 at 3.16 to 3.26 Å"}, "size_correction_in_the_barrier_eV": -0.07, "by_the_learned_potential_alone": {"barrier_eV": 0.44, "energies_along_the_limiting_hop_without_size_correction_eV": [0.06, 0.21, 0.43, 0.55, 0.55, 0.53, 0.41, 0.2, 0.06], "limiting_hop_bows_by_Å": 0.6}}, "ground_state": {"method": "r²SCAN+rVV10", "program": "dft", "energy_above_hull_meV_per_atom": 0, "magnetic_order": "none"}, "notes_on_the_results": {"notes": ["The supercell has 78 atoms and repeats every 11.8 Å, with the crystal's lattice held. The vacancy is made by removing Ca²⁺, against a uniform background charge, so no polaron goes with it. The lattice is r²SCAN+rVV10's, and HSE06's own could give another barrier. Nothing is added to HSE06 for the dispersion forces that the ground state's method has. The potential has no notion of charge, so its own energies may be those of another charge.", "As the potential relaxes it, without DFT, the vacancy is lowest at Ca1. It is 0.02 eV higher at Ca3 and 0.21 eV higher at Ca2.", "For comparison, r²SCAN+rVV10 by the DFT code puts the limiting saddle 0.45 eV above the same form of the vacancy, with the same correction for the cell's size, where HSE06 has 0.46. r²SCAN+rVV10's forces were already small for the vacancy, which it left as the potential had relaxed it.", "On the vacancy as the potential had relaxed it, HSE06 found forces of 0.07 eV/Å (rms), and took 1 step, which moved atoms by up to 0.06 Å. On the saddle as r²SCAN+rVV10 had relaxed it, HSE06 found forces of 0.05 eV/Å (rms), for which the change from relaxing, under 0.02 eV, was only estimated.", "Of 15 candidate hops, the potential has a finished band for 7. With no correction for the cell's size, it has the limiting hop's top at 0.55 eV. The lowest hops that this calculation left to the potential are one from Ca3 to Ca3, of 3.51 Å along ⟨210⟩, with its top at 0.40 eV; one from Ca1 to Ca2, of 3.56 Å along ⟨120⟩, at 1.00 eV; one from Ca1 to Ca1, of 4.12 Å along c, at 1.08 eV. Those with no finished band include one from Ca3 to Ca2, of 5.59 Å, whose roughly relaxed middle lies at 2.93 eV.", "HSE06's barrier was sought only for the easiest path. In the semilocal functional, the easiest path takes 0.45 eV, and joining hops into one network in all three directions takes 1.56 eV, by a calculation that rests partly on structures which only the potential relaxed.", "In the supercell the potential has 0.55 eV for the saddle that limits its own easiest path, and on the same structures, with no atom moved, a second potential, PET-OMat, has 0.51 eV.", "The remaining notes are on the crystal's structure and ground state.", "At its size, the gap in r²SCAN+rVV10 is typically 20 to 40% too narrow, by our tests, and can be under half the real one."]}, "run_times": {"this_property": ["HSE06 single point (26 atoms, 4 k-points): 12 s on 16 vCPUs (AMD EPYC).", "HSE06 single point, 4 runs (77 atoms, 2 k-points, charged cell): 66 s to 1.9 min each on 32 vCPUs (AMD EPYC), summing to 5.7 min.", "r²SCAN+rVV10 single point (26 atoms, 4 k-points): 18 s on 4 vCPUs (Intel Xeon).", "r²SCAN+rVV10 single point, 5 runs (77 atoms, 2 k-points, charged cell): 14 to 31 s each on 16 vCPUs, summing to 94 s.", "The learned potential PET-MAD, relaxations and nudged elastic bands for a vacancy's hops, then single points of the smaller cell in PET-OMat (77 atoms, at least 7 paths, minima and saddles relaxed again with 311 atoms): 9.1 min on 16 vCPUs (AMD EPYC).", "The learned potential PET-MAD, finite-difference Hessian to precondition DFT's steps, 3 runs (77 atoms): 56 to 69 s each on 4 vCPUs, summing to 3.0 min.", "Together these used 6.1 vCPU-hours."]}}